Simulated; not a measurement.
{"material": "amorphous Si₅₁Ge₂₅Sr₂₄ oxide", "nominal_atomic_percent": {"Ge": 9.06, "O": 63.77, "Si": 18.48, "Sr": 8.7}, "how_its_cells_were_made": "The learned potential PET-MAD-S 1.6 cooled 6 melts of about 99 atoms (starting temperature 3700 to 4200 K) at 82 to 92 K/ps, with its pressure corrected to DFT's, to 45% of their starting temperature, and then to 300 K in a few ps. VASP, in r²SCAN+rVV10 without spin, then relaxed each glass's atoms and volume at 0 K. Springs kept the hot anions from pairing. So fast a quench leaves more disorder than a real glass has, and the composition may really crystallise or unmix.", "cell": "Number 2 of 6. One cell's values scatter about the glass's.", "atoms_in_the_cell": {"Ge": 9, "O": 63, "Si": 18, "Sr": 9}, "structure": {"method": "A learned potential's quench, last relaxed in r²SCAN+rVV10 by our DFT code.", "cubic_cell_side_angstrom": 11.608, "positions_angstrom": {"Ge": [[7.26, 2.44, 2.08], [6.06, 6.17, 5.7], [7.96, 7.87, 9.79], [4.97, 0.91, 3.53], [2.53, 11.29, 2.3], [1.27, 8.95, 0.78], [7.81, 11.15, 3.44], [10.16, 3.13, 5.1], [2.8, 6.62, 5.41]], "O": [[6.78, 2.14, 0.42], [2.63, 6.33, 9.68], [9.37, 8.77, 10.21], [11.25, 4.53, 4.61], [8.81, 2.01, 5.74], [4.16, 5.82, 0.4], [6.79, 8.8, 8.83], [2.07, 5.65, 4.16], [2.99, 0.01, 6.82], [11.25, 9.4, 1.09], [0.04, 5.15, 8.23], [4.93, 9.89, 7.3], [6.04, 11.15, 3.52], [7.57, 4.17, 2.02], [1.66, 8.38, 2.63], [4.48, 1.43, 5.13], [6.57, 5.39, 4.14], [10.95, 6.32, 11.56], [8.75, 3.92, 4.26], [4.46, 6.66, 4.84], [11.01, 1.82, 4.14], [1.08, 9.12, 10.52], [2.99, 2.7, 6.97], [9.01, 2.62, 10.83], [6.78, 5.13, 8.83], [7.2, 1.22, 9.59], [8.56, 10.01, 2.47], [0.52, 10.54, 8.41], [2.42, 10.35, 0.87], [4.52, 7.54, 8.33], [7.67, 5.5, 6.4], [6.29, 7.78, 6.4], [7.0, 0.67, 6.97], [2.28, 7.48, 0.46], [0.41, 5.36, 2.17], [8.31, 1.21, 2.76], [2.86, 10.35, 3.74], [8.42, 11.12, 5.08], [8.77, 6.39, 2.89], [3.83, 0.85, 2.24], [9.13, 4.18, 8.14], [11.1, 3.64, 0.34], [3.1, 10.44, 9.2], [10.98, 3.0, 6.71], [1.11, 0.73, 2.51], [8.55, 0.09, 11.55], [9.58, 0.01, 7.41], [7.36, 7.03, 11.15], [4.43, 4.27, 9.38], [1.82, 1.29, 4.99], [6.07, 2.84, 7.84], [11.17, 2.89, 9.33], [0.31, 10.0, 4.44], [1.91, 8.35, 8.22], [5.18, 4.93, 6.71], [5.87, 2.39, 3.17], [2.2, 8.24, 5.21], [1.65, 4.94, 11.48], [1.52, 3.27, 3.25], [4.89, 0.6, 8.56], [11.18, 1.07, 11.23], [8.77, 6.78, 8.57], [2.63, 6.13, 7.08]], "Si": [[1.61, 9.23, 4.03], [8.53, 0.52, 6.36], [2.76, 6.13, 11.31], [8.04, 5.11, 3.36], [5.47, 4.32, 8.21], [0.15, 5.11, 0.57], [10.66, 2.52, 10.86], [10.72, 3.87, 8.07], [3.09, 1.46, 6.03], [1.65, 9.71, 9.14], [3.98, 11.02, 7.97], [7.92, 1.42, 11.03], [0.97, 1.83, 3.71], [2.97, 7.14, 8.32], [8.13, 5.44, 7.94], [0.84, 4.73, 3.58], [6.3, 1.3, 8.28], [5.68, 8.51, 7.7]], "Sr": [[6.64, 3.1, 5.46], [0.11, 11.42, 6.28], [11.2, 7.23, 9.38], [2.11, 3.85, 8.81], [3.79, 7.16, 2.43], [10.11, 10.99, 9.72], [9.31, 7.94, 1.2], [10.4, 11.54, 1.67], [6.26, 4.92, 11.3]]}}, "density": {"method": "The volume that VASP's r²SCAN+rVV10 gave after the learned potential's quench.", "known_error": "It was 4% from the measured density (root mean square) in 45 oxide glasses and dense films.", "g_per_cm3": 3.14}, "thermal_conductivity": {"method": "Calculated by the harmonic theory of Allen and Feldman, in r²SCAN+rVV10 without spin, by our plane-wave PAW DFT code. That relaxed the cell's atoms again at its volume, to 0.003 eV/Å, and found its force constants by perturbation theory, at 500 eV and Γ. They were interpolated to 4×4×4 wavevectors, with the long-ranged forces of the Born charges. A mode's diffusivity sums its couplings to the others by the heat flux, and we gave that sum's delta function a Gaussian's standard deviation of 1.3 meV, which is four spacings of the lower half of the modes. The modes have Bose–Einstein statistics, and the structure is frozen at every temperature. Anharmonicity, the long free paths of sound waves, any electrons' heat and a film's interfaces are left out.", "known_error": "It usually reads low, and it failed its check on films. For about 55 bulk oxide glasses at room temperature, it gave a median 0.8 of the measured value, and 0.65 to 1.1 for eight in ten. About a quarter of those were measured as diffusivities, which we multiplied by our own heat capacities. For 19 oxide and nitride films the median was 0.8 too, but that range was 0.5 to 1.6, and it predicted the changes between one laboratory's films no better than assuming none. In–Zn and In–Ga–Zn oxides read 0.45 to 0.75, and no oxide of Hf or Zr could be checked. Other temperatures are nearly unchecked, and the cold values can be much lower still, as Si₃N₄'s was at 100 K.", "at_300_k_w_per_m_k": 0.593, "along_x_y_and_z_at_300_k_w_per_m_k": [0.618, 0.527, 0.635], "by_temperature_w_per_m_k": {"100 K": 0.355, "150 K": 0.456, "200 K": 0.519, "250 K": 0.562, "300 K": 0.593, "400 K": 0.635, "500 K": 0.662, "600 K": 0.679}}, "dielectric_response": {"method": "Perturbation theory in r²SCAN+rVV10 by our DFT code, on a shifted 2×2×2 mesh, with the ions' part from the harmonic modes at Γ. One soft mode can dominate that part in a cell.", "known_error": "These weren't themselves checked against measurements. In 356 oxide cells both constants were a median 2% above those of a method in VASP, whose static constant erred by about 25% against measured oxides. That one was 1.6 to 1.8 times too high for five of nine films with much La or Zr, and only 0.4 to 0.6 of the four highest measured constants, those of Nb₂O₅, SrTa₂O₆, LaLuO₃ and a bismuth borate.", "electronic_dielectric_constant": 2.45, "static_dielectric_constant": 5.95, "mean_born_charges_e": {"Ge": 3.24, "O": -1.7, "Si": 3.14, "Sr": 2.4}}, "run_times": ["r²SCAN+rVV10 relaxation, perturbation theory with a field and Allen–Feldman sums in our DFT code (99 atoms): 567 s on 16 vCPUs (AMD EPYC)."]}